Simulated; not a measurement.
{"formula": "MnInCr4Se8", "space_group": "F-43m", "property": "orbital make-up of the electronic states", "method": {"name": "r²SCAN, with Löwdin's projections of the states", "program": "our DFT code", "known_error": "In our tests on 61 crystals, our DFT code and VASP agreed within 0.05 eV on a centre and 1 point on a share nine times in ten, but another choice of orbitals often changes a share by 10 to 60% of itself, and typically moves a centre by 0.1 eV, or by 0.3 for an early metal's d and 0.7 for a metal's p."}, "notes": ["Our DFT code projects the states on free atoms' orbitals, made orthogonal by Löwdin's method, and our own script averages over energy, so counts and shares are approximate.", "A shell's centre is the mean energy of the middle 80% of its filled states, over all its element's atoms, and its marks are the means around their 10% and 90% points. Its count includes its share of the bonds, so a formally empty shell has one too.", "Energies are from the Fermi level, and states are counted down to −12 eV, or −17 for In 5s, In 5p, Cr 3d and Se 4p. A shell may have gaps between its marks, so its centre is a mean and needn't be a level. Weight in a distant band can pull a mark far out, and the centre too.", "Densities of states are of both spins, and are converged to about 5%, except beside narrow peaks and in dips. Those at the Fermi level are averaged over about 0.1 eV, so beside a steep edge they take in its tail.", "The rest of the states lies in shells that aren't named, such as most elements' outer s, or in no orbital, as between the atoms. Most metals' empty p shells aren't projected on, so their neighbours' counts and shares take in part of that weight.", "These states are calculated without spin–orbit coupling, which would split In 5p and Se 4p.", "The remaining notes are on the crystal's structure and ground state.", "Without a U, r²SCAN can turn an insulating sulfide or selenide with moments into a metal, as r²SCAN did GaV₄S₈ in our tests, though most such metals had no gap in HSE06 either.", "r²SCAN can give a metal moments that are too large, or that the real one lacks, and can choose the wrong order."], "values": {"filled_shells": {"Mn 3d": {"electrons_per_atom": 5.3, "centre_eV": -4.24, "lower_mark_eV": -5.3, "upper_mark_eV": -2.7}, "In 5s": {"electrons_per_atom": 1.1, "centre_eV": -7.08, "lower_mark_eV": -13.4, "upper_mark_eV": -2.6}, "In 5p": {"electrons_per_atom": 1.5, "centre_eV": null, "lower_mark_eV": null, "upper_mark_eV": -2.4}, "Cr 3d": {"electrons_per_atom": 4.7, "centre_eV": -3.0, "lower_mark_eV": -5.3, "upper_mark_eV": -1.8}, "Se 4p": {"electrons_per_atom": 4.7, "centre_eV": -3.92, "lower_mark_eV": -5.9, "upper_mark_eV": -2.1}}, "states_at_the_fermi_level_per_eV_per_atom": 0.39, "mean_states_per_eV_per_atom_in_ranges_from_the_fermi_level": {"−1.5 to 0 eV": 0.14, "−0.3 to 0 eV": 0.22, "0 to 0.3 eV": 0.34, "0 to 1.5 eV": 0.67}, "shares_at_the_fermi_level_percent": {"Cr 3d": 54, "Se 4p": 24, "In 5s": 5, "In 5p": 3, "Mn 3d": 1, "the rest": 13}, "states_at_the_fermi_level_per_eV_per_atom_of_its_element": {"Mn 3d": 0.036, "In 5s": 0.29, "In 5p": 0.17, "Cr 3d": 0.73, "Se 4p": 0.16}}, "structure": {"cell": {"a": 10.8}, "sites": [["Mn", "4a", 0, 0, 0], ["In", "4c", 0.25, 0.25, 0.25], ["Cr", "16e", 0.6272, 0.6272, 0.6272], ["Se", "16e", 0.3896, 0.3896, 0.3896], ["Se", "16e", 0.8647, 0.8647, 0.8647]], "relaxed_in": "r²SCAN", "starting_structure": "a calculated one, made by putting other elements into a structure from the Materials Project or the Crystallography Open Database and relaxing it with the learned potential PET-OMat"}, "ground_state": {"method": "r²SCAN", "program": "our DFT code", "energy_above_hull_meV_per_atom": 13, "magnetic_order": "ferromagnetic"}, "notes_on_the_results": {"notes": ["Part of In 5p lies far down, among the s bands, which pull its lower mark down to −14.2 eV, and can pull its centre too, which comes out at −6.74 eV, so neither is given as a value.", "Within 1.5 eV of the Fermi level the density of states, per eV and atom and averaged over about 0.1 eV, is highest (1.34) at +1.15 eV. It stays above half of that from +0.83 to +1.48 eV. Unaveraged, it is under 0.002, as in a gap or a very light band, from about −1.07 to −0.62 eV.", "The remaining notes are on the crystal's structure and ground state.", "The ground state's Fermi level lies about 0.7 eV above a gap of about 0.4 eV, with 1 electron between them for every 14 atoms."]}, "run_times": {"this_property": ["Our DFT code, r²SCAN single point with density of states (14 atoms, 6×6×6 k-mesh, 11×11×11 k-mesh for the density of states, spin-polarised): 67 s on 16 vCPUs (AMD EPYC)."]}}